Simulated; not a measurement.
{"formula": "SrNi2Rh", "space_group": "Pmmn", "property": "relaxed structure and formation energy", "method": {"name": "r²SCAN", "program": "dft", "known_error": "On magnetic metals in our tests, it missed measured formation enthalpies by 0.08 eV per atom and volumes by 2% on average. Its competing phases and elements may have used any of our builds. Put on one zero, their energies agreed within 0.13 meV per atom in nine of ten, but about one magnetic run in fifty ended in another state."}, "notes": ["A learned potential took the relaxation's first steps, and DFT finished it. No distortion of lower symmetry was looked for, except any that an order of spins or orbitals brings, so the crystal may be unstable against one.", "The hull is built from a list of measured and predicted phases of these elements, in the same method. Most of those were relaxed by a learned potential and then loosely by DFT, which in a few left the potential's cell as it was.", "In our tests the cohesive energies of 22 transition metals missed by 0.4 eV per atom on average, and a compound carries its elements' errors in proportion.", "The states at the Fermi level are averaged over about 0.1 eV.", "The formation energy is relative to fcc Sr (ferromagnetic in r²SCAN, unlike the real metal; the moments lower that metal by about 8 meV per Sr atom), ferromagnetic fcc Ni and fcc Rh.", "The calculation leaves out spin–orbit coupling, which is strong on Rh, and can change or remove the moments, and with them the order and any gap."], "caution": "Some of these results are doubtful; see the notes after them.", "structure": {"origin_choice": 2, "cell": {"a": 4.144, "b": 6.841, "c": 5.526}, "sites": [["Sr", "2a", 0.25, 0.25, 0.1049], ["Ni", "4e", 0.25, 0.0651, 0.5878], ["Rh", "2b", 0.25, 0.75, 0.3944]], "relaxed_in": "r²SCAN", "before_relaxation": {"source": "a calculated one from the Alexandria database", "space_group": "Pmmn", "origin_choice": 2, "cell": {"a": 4.194, "b": 6.878, "c": 5.508}, "sites": [["Sr", "2a", 0.25, 0.25, 0.1072], ["Ni", "4e", 0.25, 0.0651, 0.592], ["Rh", "2b", 0.25, 0.75, 0.3977]]}}, "values": {"formation_energy_eV_per_atom": -0.078, "energy_above_hull_meV_per_atom": 54, "cohesive_energy_eV_per_atom": 4.21, "band_gap_eV": 0.0, "states_at_fermi_level_per_eV_per_atom": 0.98, "unenhanced_sommerfeld_coefficient_mJ_per_K2_per_mol_of_atoms": 2.32, "density_g_per_cm3": 6.53, "volume_Å3_per_atom": 19.58, "magnetic_order": "antiferromagnetic", "kind_of_order_is_decided_in_this_method": false, "net_moment_μB_per_formula_unit": 0.0, "dimensions_of_bonding": 3, "is_polar": false, "nearest_neighbours_Å": {"Ni–Rh": 2.41, "Sr–Ni": 2.95}, "neighbours": {"Sr": "8 Ni (2 at 2.95, 2 at 3.13 and 4 at 3.44 Å) and 4 Rh (2 at 3.45 and 2 at 3.46 Å)", "Ni": "3 Rh (1 at 2.41 and 2 at 2.43 Å), 3 Ni (2 at 2.46 and 1 at 2.53 Å) and 4 Sr (1 at 2.95, 1 at 3.13 and 2 at 3.44 Å)", "Rh": "6 Ni (2 at 2.41 and 4 at 2.43 Å) and 4 Sr (2 at 3.45 and 2 at 3.46 Å)"}, "lowest_mixture_of_other_formulas": [{"formula": "Ni", "share_of_atoms": 0.417}, {"formula": "Sr2NiRh", "space_group": "R3m", "share_of_atoms": 0.333, "formation_energy_eV_per_atom": -0.188, "structure_is_from": "Alexandria"}, {"formula": "SrRh2", "space_group": "Fd-3m", "share_of_atoms": 0.25, "formation_energy_eV_per_atom": -0.278, "structure_is_from": "the Materials Project"}], "energy_above_that_mixture_meV_per_atom": 54}, "notes_on_the_results": {"notes": ["Another structure of this formula, one from Alexandria in space group R-3m, lies 6 meV per atom below the crystal. That structure has a formation energy of −0.084 eV per atom and 19.3 Å³ per atom, and is listed with 4 atoms in its primitive cell. On its own mesh of k-points, that structure's gap is zero in r²SCAN.", "The magnetic order is undecided, since the lowest states are too close to rank with confidence. DFT often gives a metal weak moments that the real one lacks, so this one's may not be real."]}, "run_times": {"relaxation_and_ground_state": ["The learned potential PET-OMat, first guess at the structure, which DFT may not use (8 atoms): 10 s on 4 vCPUs (Intel Xeon).", "r²SCAN single point, 23 runs (8 atoms): from 10 s (200 k-points, light settings) to 54 s (200 k-points, spin-polarised, light settings) on 4 vCPUs, summing to 11 min.", "r²SCAN single point, 16 runs (spin-polarised): from 9 s (16 atoms, 112 k-points, light settings) to 82 s (32 atoms, 96 k-points, light settings) on 16 vCPUs (AMD EPYC), summing to 4.8 min.", "r²SCAN relaxation, 2 runs (8 atoms, 240 k-points, 5 steps): 10 s and 14 s (spin-polarised) on 16 vCPUs (AMD EPYC).", "r²SCAN single point with band energies (16 atoms, 288 k-points, bands at 150 k-points, spin-polarised): 74 s on 16 vCPUs (AMD EPYC).", "Together these used 2.4 vCPU-hours."]}}